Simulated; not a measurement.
{"series": "Guests put into the same voids of amorphous Ti₄₂Si₈N₅₀, in which only the guest changes", "guest": "Ag", "host": "amorphous Ti₄₂Si₈N₅₀", "what": "One extra Ag atom, put in turn into each cell's roomiest void and the roomiest that lies 4.5 Å or more from that, and the lowest way that was found out of the place in which it comes to rest. That can be the site of a host atom, which it has pushed away. These are single hops, often uphill or with neighbours moving too, and not a path across the film.", "method": "Plane-wave PAW DFT in our DFT code, in neutral cells at the host's own lattice, with a Gaussian smearing of 0.1 eV and no vibrational terms. r²SCAN relaxed the atoms to about 0.025 eV/Å, and ran climbing-image elastic bands to 0.06, at the one k-point (¼, ¼, ¼) and without the program's default test that a top has only one unstable direction. Its energies are single points with a search for lower electronic states, on a shifted 2×2×2 mesh, with a smooth cutoff centred on 510 eV, and are extrapolated to no smearing. PBEsol and RPBE have the same structures, scaled to the host's volume in that functional, with no relaxation or search of their own, so a very low barrier can come out negative. They start from r²SCAN's state, or for a foreign guest from V to Ni afresh, with a moment on it.", "search": "The learned potential PET-MAD-S 1.6 let the guest fall, up to six times, to any lower state that it found within 2 Å or behind a barrier under 0.3 eV. It then pulled it in up to 16 directions until it rested in a well 2 Å or more away, and relaxed up to six of those paths. r²SCAN ran up to four of the lowest. From r²SCAN's start, another learned potential then made bands to up to 32 points around the guest, and r²SCAN ran up to three of the lowest. Where r²SCAN met a lower start, both searches proposed again from there, for up to six rounds in all. r²SCAN's lowest band from the last start that moves the guest 1.8 Å or more is given, with any that ends in a well preferred. In 2 of the voids a like guest's result pointed to a much lower path or site, so its path, or its whole structure with this guest in its place, was tried too, with more rounds from any lower start. ", "definitions": "The solution energy is the cell's with the guest, less the host's and that of an atom of the guest's element. Where the host relaxed to a lower state once the guest was taken out, that state is the reference (host_settled_by_eV). The barrier is the path's top over its start, and the top over the element is the sum of those two. Any settling of the glass along the path counts in its top and end. An element's reference is its crystal, relaxed in each functional: face-centred cubic Ag. A rate is (kT/h) exp(−barrier/kT), with that prefactor assumed, for a guest that is already at the start. It ignores the hop back, and so is no rate of diffusion. Neighbours lie within 0.45 Å of the sum of the two covalent radii. Charges and volumes are Bader's, and are null where the program warned of unstable basins at or beside the guest, and for Be, whose charges proved erratic. Moments are Hirshfeld's, and in a host that is otherwise no magnet a small one on the cell alone may be an artefact. atoms_near lists those within 3.6 Å of the guest, by their x, y and z from it in Å. band is at the one k-point, and gives each image's distance of the guest from its start in Å, and its energy in eV. Of the other bands, an unfinished one was usually stopped as too high, so its top is no saddle, and one to no well ends under 0.05 eV below its top. band's_warnings are the program's own codes. estimated_change_at_a_relaxed_volume_eV comes from the pressures and the bulk modulus, and isn't included in any value.", "lab_check": "This missed its check. It rests on three loose measurements of Cu's activation energy, with a mark of 25% on average. The last probably includes the energy of solution, and our mean top over the element is 58% under it. We found no value that we could use for amorphous Ta–N, Ta–Si–N, Ti–Si–N, W–N or a carbide. In 32 scored cases in metallic glasses the same barrier was on average 53% off, and too low in all. So these single hops' barriers and rates shouldn't be taken for those of long-range diffusion. No solution energy was checked.", "known_errors": "Sites differ, so in nitrides and carbides a case's mean solution energy has a standard error of about 0.24 eV (34% of its typical size), and its mean barrier one of 0.23 eV (18%). In other hosts those are 0.16 eV (26%) and 0.18 eV (16%). A missed path leaves a barrier too high, and a missed site leaves a solution energy too high and usually its barrier too low. A settling of the glass that no run exposed counts as binding, and leaves a solution energy too low. The later rounds of the search lowered the first round's top by over 0.1 eV in 161 of 791 voids. In 5% of hops the motion across the top is chiefly the host's, so the barrier of the guest's own step may differ. In 15 cases, a search twice as hard from another seed moved 90 solution energies by a mean of 0.24 eV (31% of their mean size): 22 down and 14 up by over 0.1 eV, and at worst by 2.0. It moved 88 barriers by a mean of 0.29 eV (22% of their mean size): 22 down and 24 up by over 0.1 eV, and at worst by 2.5. It moved those 15 cases' mean barriers by a mean of 0.16 eV (12% of their mean size). Going from the one k-point to the mesh moved 1309 barriers of voids and vacancies by a mean of 0.05 eV (5% of their mean size), and a 3×3×3 mesh then moved 16 voids' barriers by a mean of 0.02 eV (1% of their mean size). VASP's r²SCAN, on the same structures, differed from 23 barriers by a mean of 0.005 eV (0.5% of their mean size). The test of a top's order left 13 voids' barriers unchanged, 12 of them in metallic glasses. Three more, in trial cells of nitrides, gave no comparison, as the repeat found a lower start. No larger cell was tried.", "the_host": {"cells": "3 periodic cells with no surface, chosen from four or five for a low energy and no strong Bragg peak, though so small a cell can be partly ordered or demixed. Learned potentials quenched them from the melt (NEP89, under 1 GPa, at about 100 and 400 K/ps; PET-MAD-S 1.6 at about 200 K/ps), with springs to keep hot anions from pairing. The learned PET-MAD-S 1.6 annealed each briefly and kept whichever of 560 or more local disturbances, swaps of unlike atoms among them, lowered it, and r²SCAN relaxed it to about zero stress. Such a glass can still settle further, and a deposited film can be more porous, less pure or crystalline.", "atoms_in_a_cell": {"N": 60, "Si": 10, "Ti": 50}, "in_r²SCAN_without_spin": {"density_g_cm3": 4.37, "one_cell's_rough_bulk_modulus_GPa": 180, "states_at_the_Fermi_level_per_eV_and_atom": 0.34, "mean_Bader_charges_e": {"N": -1.82, "Si": 1.97, "Ti": 1.79}}}, "over_the_voids": {"solution_energy_eV": {"count": 6, "mean": {"r²SCAN": 0.94, "PBEsol": 0.79, "RPBE": 1.12}, "r²SCAN's_range": [0.22, 1.35], "r²SCAN's_standard_error": 0.18, "methods'_agreement_beyond_0.05_eV": {"on_each_member's_sign": {"agree": 5, "disagree": 0, "too_close_to_tell": 1}, "on_each_pair's_order": {"agree": 13, "disagree": 0, "too_close_to_tell": 2}}}, "barrier_eV": {"count": 6, "mean": {"PBEsol": 1.82, "RPBE": 1.83}, "r²SCAN's_range": [0.62], "r²SCAN's_standard_error": 0.45, "methods'_agreement_beyond_0.05_eV": {"on_each_member's_sign": {"agree": 6, "disagree": 0}, "on_each_pair's_order": {"agree": 15, "disagree": 0}}}, "top_over_the_element_eV": {"count": 6, "mean": {"r²SCAN": 2.94, "PBEsol": 2.61, "RPBE": 2.96}, "r²SCAN's_range": [1.69], "r²SCAN's_standard_error": 0.5, "methods'_agreement_beyond_0.05_eV": {"on_each_member's_sign": {"agree": 6, "disagree": 0}, "on_each_pair's_order": {"agree": 12, "disagree": 1, "too_close_to_tell": 2}}}}, "voids": [{"cell": 1, "solution_energy_eV": {"r²SCAN": 1.35, "PBEsol": 1.36, "RPBE": 1.52}, "barrier_eV": {"PBEsol": 2.31, "RPBE": 2.32}, "top_over_the_element_eV": {"PBEsol": 3.67, "RPBE": 3.84}, "end_over_start_eV": {"PBEsol": 1.4, "RPBE": 1.48}, "log10_of_the_hop's_rate_per_s": {"100 °C": {"r²SCAN": -22.0, "PBEsol": -18.3, "RPBE": -18.4, "spread": 3.7}, "400 °C": {"r²SCAN": -6.2, "PBEsol": -4.1, "RPBE": -4.2, "spread": 2.1}}, "in_r²SCAN": {"start's_distance_from_the_void_Å": 1.7, "at_the_start": {"neighbours": {"N": {"count": 2, "shortest_Å": 2.49, "mean_Å": 2.52}, "Ti": {"count": 6, "shortest_Å": 2.78, "mean_Å": 3.08}}, "charge_e": -0.24, "volume_Å³": 24.1, "moment_μB": 0.0, "cell's_moment_μB": 0.3, "atoms_near": "N 0.79 1.26 2.00; N 0.07 2.07 -1.47; Ti 0.07 -2.55 -1.10; Ti -2.45 -1.02 -1.53; Ti 0.87 -2.52 1.51; N -2.81 0.84 -0.92; Ti -1.88 -1.70 1.89; Ti -1.58 1.57 -2.27; Si 2.25 0.43 2.28; Ti -0.51 0.44 3.18; N -2.36 0.20 2.24; N -0.91 -3.07 0.69; N 1.47 -1.69 -2.47; N -0.30 -1.71 3.10; N 2.29 -1.30 2.41; N 2.89 1.02 -1.85; N -1.70 3.01 1.01"}, "host_atoms_displaced_over_1_Å_at_the_start": {"N": 1, "Ti": 1}, "rise_in_the_cell's_pressure_on_insertion_GPa": 1.11, "estimated_change_at_a_relaxed_volume_eV": {"solution_energy": -0.03, "barrier": -0.1}, "at_the_top": {"neighbours": {"N": {"count": 2, "shortest_Å": 2.08, "mean_Å": 2.16}, "Si": {"count": 1, "shortest_Å": 2.67, "mean_Å": 2.67}, "Ti": {"count": 5, "shortest_Å": 2.66, "mean_Å": 2.92}}, "charge_e": 0.2, "volume_Å³": 19.6, "moment_μB": 0.0, "cell's_moment_μB": 1.0}, "moving_most_across_the_top": "the guest", "at_the_end": {"neighbours": {"N": {"count": 3, "shortest_Å": 2.17, "mean_Å": 2.39}, "Si": {"count": 1, "shortest_Å": 3.0, "mean_Å": 3.0}, "Ti": {"count": 8, "shortest_Å": 2.67, "mean_Å": 2.99}}, "charge_e": 0.21, "volume_Å³": 16.9, "moment_μB": 0.0, "cell's_moment_μB": 0.3}, "jump_Å": 4.17, "neighbours_left_behind": 6, "other_atoms_that_moved_over_1_Å": ["N 1.5"], "band": [[0.0, 0.0], [0.0, 0.04], [0.1, 0.52], [0.4, 0.15], [0.5, 0.32], [1.2, 1.04], [2.2, 2.18], [3.2, 2.61], [3.9, 2.21], [4.1, 1.77], [4.2, 1.68]], "other_bands'_tops_eV": ["2.88 (unfinished)", "2.89 (unfinished)"], "moved_with_spin": false, "rise_in_the_cell's_pressure_from_start_to_top_GPa": 1.29}}, {"cell": 1, "solution_energy_eV": {"r²SCAN": 1.29, "PBEsol": 1.05, "RPBE": 1.51}, "barrier_eV": {"r²SCAN": 2.74, "PBEsol": 2.72, "RPBE": 2.38}, "top_over_the_element_eV": {"r²SCAN": 4.03, "PBEsol": 3.77, "RPBE": 3.89}, "end_over_start_eV": {"r²SCAN": 2.37, "PBEsol": 2.41, "RPBE": 2.03}, "log10_of_the_hop's_rate_per_s": {"100 °C": {"r²SCAN": -24.1, "PBEsol": -23.9, "RPBE": -19.3, "spread": 4.8}, "400 °C": {"r²SCAN": -7.4, "PBEsol": -7.2, "RPBE": -4.7, "spread": 2.7}}, "in_r²SCAN": {"start's_distance_from_the_void_Å": 0.1, "at_the_start": {"neighbours": {"N": {"count": 4, "shortest_Å": 2.28, "mean_Å": 2.41}, "Si": {"count": 1, "shortest_Å": 2.9, "mean_Å": 2.9}, "Ti": {"count": 7, "shortest_Å": 2.84, "mean_Å": 3.08}}, "charge_e": 0.39, "volume_Å³": 16.7, "moment_μB": 0.0, "atoms_near": "N -0.05 -2.18 -0.65; N 0.84 1.10 1.81; N -2.05 0.29 -1.47; N 1.06 1.40 -1.84; N -0.64 2.65 0.24; Ti -1.57 -1.55 -1.79; Ti -1.38 1.57 1.93; Si 2.46 0.51 -1.46; Ti 1.81 -2.35 0.30; N 2.44 -1.23 -1.34; N 0.72 -2.11 2.08; Ti -1.09 -2.81 0.91; Ti -0.54 1.01 -2.97; Ti 0.93 -0.51 3.09; Si 2.60 1.15 1.62; Ti -2.26 2.23 -0.82; N 3.29 0.78 0.10; N -2.71 -2.10 -0.10; Ti 1.15 -2.47 -2.22; Ti 0.95 3.12 1.33; N -3.09 1.44 0.94; Ti -3.55 -0.28 0.07"}, "host_atoms_displaced_over_1_Å_at_the_start": {}, "rise_in_the_cell's_pressure_on_insertion_GPa": 0.53, "estimated_change_at_a_relaxed_volume_eV": {"solution_energy": -0.01, "barrier": -0.05}, "at_the_top": {"neighbours": {"N": {"count": 4, "shortest_Å": 2.29, "mean_Å": 2.36}, "Si": {"count": 2, "shortest_Å": 2.69, "mean_Å": 2.7}, "Ti": {"count": 5, "shortest_Å": 2.83, "mean_Å": 2.9}}, "charge_e": 0.46, "volume_Å³": 16.0, "moment_μB": 0.0, "atoms_near": "N -0.87 -1.18 1.76; N -1.66 -1.22 -1.04; N 0.95 -0.18 -2.14; N 1.78 1.70 -0.36; N -0.61 2.08 1.49; Si 1.16 2.10 1.22; Si 1.00 1.54 -2.00; Ti -0.97 -2.65 0.23; Ti -0.58 0.46 2.74; Ti -2.70 -0.70 0.66; N 2.31 -1.52 0.82; Ti -0.30 -1.56 -2.42; N 1.57 0.93 2.35; Ti 3.06 0.13 0.18; N 0.78 -2.86 -1.19; N -0.36 2.45 -2.39"}, "moving_most_across_the_top": "the guest", "at_the_end": {"neighbours": {"N": {"count": 4, "shortest_Å": 2.25, "mean_Å": 2.34}, "Si": {"count": 1, "shortest_Å": 2.92, "mean_Å": 2.92}, "Ti": {"count": 7, "shortest_Å": 2.78, "mean_Å": 3.04}}, "charge_e": 0.48, "volume_Å³": 15.7, "moment_μB": 0.0, "cell's_moment_μB": 0.7}, "jump_Å": 2.55, "neighbours_left_behind": 8, "other_atoms_that_moved_over_1_Å": ["Ti 2.4", "Ti 1.4"], "band": [[0.0, 0.0], [0.0, 0.12], [0.1, 0.2], [0.1, 0.71], [0.1, 1.62], [0.2, 1.94], [0.5, 2.11], [1.1, 2.48], [1.8, 2.68], [2.4, 2.57], [2.5, 2.39]], "other_bands'_tops_eV": ["3.06 (unfinished)", "3.18 (unfinished)", "3.18 (unfinished)", "3.90 (unfinished)", "4.28 (unfinished)"], "moved_with_spin": false, "rise_in_the_cell's_pressure_from_start_to_top_GPa": 1.09}}, {"cell": 2, "solution_energy_eV": {"r²SCAN": 0.22, "PBEsol": 0.01, "RPBE": 0.33}, "barrier_eV": {"r²SCAN": 1.46, "PBEsol": 1.28, "RPBE": 1.3}, "top_over_the_element_eV": {"r²SCAN": 1.69, "PBEsol": 1.29, "RPBE": 1.62}, "end_over_start_eV": {"r²SCAN": 1.21, "PBEsol": 1.0, "RPBE": 1.11}, "log10_of_the_hop's_rate_per_s": {"100 °C": {"r²SCAN": -6.9, "PBEsol": -4.4, "RPBE": -4.6, "spread": 2.5}, "400 °C": {"r²SCAN": 2.2, "PBEsol": 3.6, "RPBE": 3.4, "spread": 1.4}}, "host_settled_by_eV": {"r²SCAN": 0.22}, "in_r²SCAN": {"start's_distance_from_the_void_Å": 1.2, "at_the_start": {"neighbours": {"N": {"count": 1, "shortest_Å": 2.26, "mean_Å": 2.26}, "Si": {"count": 2, "shortest_Å": 2.5, "mean_Å": 2.53}, "Ti": {"count": 4, "shortest_Å": 2.8, "mean_Å": 3.02}}, "charge_e": -0.08, "volume_Å³": 19.6, "moment_μB": 0.0}, "host_atoms_displaced_over_1_Å_at_the_start": {"Ti": 1}, "rise_in_the_cell's_pressure_on_insertion_GPa": 0.93, "estimated_change_at_a_relaxed_volume_eV": {"solution_energy": -0.02, "barrier": 0.0}, "at_the_top": {"neighbours": {"N": {"count": 1, "shortest_Å": 2.4, "mean_Å": 2.4}, "Si": {"count": 2, "shortest_Å": 2.39, "mean_Å": 2.47}, "Ti": {"count": 3, "shortest_Å": 2.76, "mean_Å": 2.94}}, "charge_e": -0.13, "volume_Å³": 21.3, "moment_μB": 0.0, "atoms_near": "Si -2.23 -0.57 -0.64; N 0.76 -0.78 2.13; Si -0.89 1.97 1.35; Ti 1.87 0.96 1.78; N 1.49 -2.04 -1.20; Ti -0.53 -2.46 -1.57; Ti 0.56 2.94 -0.83; N 3.11 0.07 0.51; N -0.77 -1.22 -3.22; N 2.18 2.04 -1.89; Ti -0.30 -2.40 2.58; Si -2.60 1.18 -2.10"}, "moving_most_across_the_top": "Si, 2.4 Å from the guest", "at_the_end": {"neighbours": {"N": {"count": 1, "shortest_Å": 2.38, "mean_Å": 2.38}, "Si": {"count": 3, "shortest_Å": 2.37, "mean_Å": 2.46}, "Ti": {"count": 3, "shortest_Å": 2.65, "mean_Å": 3.13}}, "charge_e": -0.46, "volume_Å³": 22.5, "moment_μB": 0.0}, "jump_Å": 3.01, "neighbours_left_behind": 4, "other_atoms_that_moved_over_1_Å": ["Si 1.5"], "band": [[0.0, 0.0], [0.7, 0.46], [1.2, 1.37], [1.4, 1.28], [1.6, 1.02], [1.6, 1.01], [1.9, 0.96], [2.5, 0.97], [2.9, 1.07], [3.0, 1.21]], "band's_warnings": ["neb_end_point"], "other_bands'_tops_eV": ["1.99", "1.60 (unfinished)", "3.20 (unfinished)", "2.14 (unfinished)"], "proposed_paths_that_gave_no_band": 1, "moved_with_spin": false, "rise_in_the_cell's_pressure_from_start_to_top_GPa": 0.09}}, {"cell": 2, "doubts": ["Some of these results are doubtful; see the notes after them."], "solution_energy_eV": {"r²SCAN": 1.22, "PBEsol": 1.04, "RPBE": 1.45}, "barrier_eV": {"r²SCAN": 0.62, "PBEsol": 0.58, "RPBE": 0.56}, "top_over_the_element_eV": {"r²SCAN": 1.84, "PBEsol": 1.62, "RPBE": 2.01}, "end_over_start_eV": {"r²SCAN": -0.44, "PBEsol": -0.49, "RPBE": -0.53}, "log10_of_the_hop's_rate_per_s": {"100 °C": {"r²SCAN": 4.5, "PBEsol": 5.0, "RPBE": 5.3, "spread": 0.8}, "400 °C": {"r²SCAN": 8.5, "PBEsol": 8.8, "RPBE": 8.9, "spread": 0.4}}, "host_settled_by_eV": {"r²SCAN": 2.48}, "in_r²SCAN": {"start's_distance_from_the_void_Å": 0.6, "at_the_start": {"neighbours": {"N": {"count": 2, "shortest_Å": 2.42, "mean_Å": 2.44}, "Si": {"count": 1, "shortest_Å": 2.81, "mean_Å": 2.81}, "Ti": {"count": 5, "shortest_Å": 2.62, "mean_Å": 2.91}}, "charge_e": -0.12, "volume_Å³": 20.8, "moment_μB": 0.0, "atoms_near": "N 2.00 -1.36 0.10; N -0.11 2.42 -0.42; Ti -1.59 0.41 2.04; Ti -1.96 1.70 -0.84; Ti 0.64 -2.56 -0.73; Si 2.80 0.12 0.01; N 0.63 -1.13 -2.49; N -1.86 0.33 -2.26; N 2.37 1.24 1.23; N 2.45 0.97 -1.51; N 0.09 0.57 3.01; Ti -1.28 -1.45 -2.38; Si 1.38 0.45 -2.80; N -2.04 -1.41 2.10; Ti 1.84 2.85 -0.09; N -2.61 1.90 1.11; N -1.30 -2.96 -1.10; Ti -0.41 -2.42 2.50"}, "host_atoms_displaced_over_1_Å_at_the_start": {"N": 3, "Si": 1, "Ti": 4}, "rise_in_the_cell's_pressure_on_insertion_GPa": 0.64, "estimated_change_at_a_relaxed_volume_eV": {"solution_energy": -0.03, "barrier": 0.01}, "at_the_top": {"neighbours": {"N": {"count": 2, "shortest_Å": 2.46, "mean_Å": 2.53}, "Ti": {"count": 5, "shortest_Å": 2.55, "mean_Å": 2.77}}, "charge_e": -0.11, "volume_Å³": 21.6, "moment_μB": 0.0}, "moving_most_across_the_top": "the guest", "at_the_end": {"neighbours": {"N": {"count": 1, "shortest_Å": 2.17, "mean_Å": 2.17}, "Si": {"count": 1, "shortest_Å": 2.43, "mean_Å": 2.43}, "Ti": {"count": 6, "shortest_Å": 2.86, "mean_Å": 3.03}}, "charge_e": 0.09, "volume_Å³": 18.9, "moment_μB": 0.0}, "jump_Å": 3.12, "neighbours_left_behind": 5, "other_atoms_that_moved_over_1_Å": [], "band": [[0.0, 0.0], [0.4, 0.23], [1.0, 0.63], [1.6, 0.33], [2.1, 0.03], [2.7, -0.26], [3.1, -0.43]], "other_bands'_tops_eV": ["0.64", "3.34 (unfinished)", "1.51 (unfinished)"], "moved_with_spin": false, "rise_in_the_cell's_pressure_from_start_to_top_GPa": -0.14}, "notes_on_the_results": {"doubts": ["The host settled by 2.5 eV around this guest, so its cell is no longer quite the one that other guests met."]}}, {"cell": 3, "doubts": ["Some of these results are doubtful; see the notes after them."], "solution_energy_eV": {"r²SCAN": 0.68, "PBEsol": 0.54, "RPBE": 0.93}, "end_over_start_eV": {"PBEsol": 3.13, "RPBE": 3.3}, "log10_of_the_hop's_rate_per_s": {"100 °C": {"r²SCAN": -34.3, "PBEsol": -29.5, "RPBE": -32.0, "spread": 4.8}, "400 °C": {"r²SCAN": -13.0, "PBEsol": -10.4, "RPBE": -11.7, "spread": 2.6}}, "in_r²SCAN": {"start's_distance_from_the_void_Å": 1.3, "at_the_start": {"neighbours": {"N": {"count": 1, "shortest_Å": 2.38, "mean_Å": 2.38}, "Ti": {"count": 7, "shortest_Å": 2.6, "mean_Å": 2.93}}, "charge_e": -0.59, "volume_Å³": 23.4, "moment_μB": 0.0, "atoms_near": "N -0.98 -0.70 2.06; Ti 1.28 2.03 1.00; Ti -0.71 -1.15 -2.31; N -0.92 -2.46 -0.71; Ti -1.08 -2.45 1.23; Ti 0.04 2.06 -2.16; N -0.77 2.22 1.89; Ti 2.83 0.24 -1.01; Ti 1.09 -2.77 -0.56; N 1.75 0.26 2.53; Si -1.12 0.83 2.81; Ti 2.41 -1.39 1.63; N 0.79 -2.71 1.61; N 1.11 -1.88 -2.46; N 2.05 1.66 -2.36"}, "host_atoms_displaced_over_1_Å_at_the_start": {"N": 1}, "rise_in_the_cell's_pressure_on_insertion_GPa": 0.86, "estimated_change_at_a_relaxed_volume_eV": {"solution_energy": -0.02, "barrier": -0.07}, "at_the_top": {"neighbours": {"N": {"count": 3, "shortest_Å": 2.04, "mean_Å": 2.2}, "Ti": {"count": 6, "shortest_Å": 2.57, "mean_Å": 2.85}}, "charge_e": 0.29, "volume_Å³": 17.1, "moment_μB": 0.0, "atoms_near": "N -1.38 1.40 0.56; N 1.92 -0.45 -1.13; N 0.40 -2.24 0.33; Ti 1.90 -1.07 1.36; Ti -1.14 1.95 -1.25; N 1.78 0.89 1.83; Ti 0.98 -2.09 -1.46; Ti -1.72 -2.22 0.43; N -0.01 1.25 -2.80; Si -2.12 -1.17 -1.91; N -0.53 -1.54 -2.68; Ti 0.36 0.40 3.13; Ti -3.18 0.53 0.15; Ti 2.09 0.89 -2.66; N 0.82 -1.61 3.08"}, "moving_most_across_the_top": "the guest", "at_the_end": {"neighbours": {"N": {"count": 3, "shortest_Å": 2.05, "mean_Å": 2.25}, "Si": {"count": 1, "shortest_Å": 2.77, "mean_Å": 2.77}, "Ti": {"count": 6, "shortest_Å": 2.56, "mean_Å": 2.78}}, "charge_e": 0.14, "volume_Å³": 16.8, "moment_μB": 0.0}, "jump_Å": 3.88, "neighbours_left_behind": 7, "other_atoms_that_moved_over_1_Å": ["Ti 1.5", "N 1.4"], "band": [[0.0, 0.0], [0.1, 0.18], [0.1, 0.35], [0.1, 0.54], [0.1, 0.7], [0.6, 0.87], [1.4, 2.05], [2.0, 2.84], [2.7, 3.15], [3.5, 3.41], [3.9, 3.34]], "other_bands'_tops_eV": ["4.75", "4.75"], "proposed_paths_that_gave_no_band": 1, "moved_with_spin": false, "rise_in_the_cell's_pressure_from_start_to_top_GPa": 1.01}, "notes_on_the_results": {"doubts": ["The end lies under 0.05 eV below the top, on the band or in the single points, so the guest may fall straight back."]}}, {"cell": 3, "solution_energy_eV": {"r²SCAN": 0.86, "PBEsol": 0.72, "RPBE": 1.0}, "barrier_eV": {"r²SCAN": 1.14, "PBEsol": 0.91, "RPBE": 1.13}, "top_over_the_element_eV": {"r²SCAN": 1.99, "PBEsol": 1.62, "RPBE": 2.13}, "end_over_start_eV": {"r²SCAN": 1.07, "PBEsol": 0.84, "RPBE": 1.09}, "log10_of_the_hop's_rate_per_s": {"100 °C": {"r²SCAN": -2.4, "PBEsol": 0.6, "RPBE": -2.3, "spread": 3.0}, "400 °C": {"r²SCAN": 4.6, "PBEsol": 6.4, "RPBE": 4.7, "spread": 1.8}}, "in_r²SCAN": {"start's_distance_from_the_void_Å": 0.6, "at_the_start": {"neighbours": {"N": {"count": 2, "shortest_Å": 2.34, "mean_Å": 2.46}, "Si": {"count": 2, "shortest_Å": 2.72, "mean_Å": 2.81}, "Ti": {"count": 7, "shortest_Å": 2.65, "mean_Å": 2.96}}, "charge_e": -0.39, "volume_Å³": 19.7, "moment_μB": 0.0, "atoms_near": "N 0.28 2.25 0.57; N 2.43 -0.34 0.79; Ti -2.51 -0.42 0.74; Ti 1.93 -1.67 -0.81; Si 1.32 0.44 -2.34; Ti 2.26 1.50 0.39; Si -1.39 2.29 1.13; N -2.48 -0.98 -1.17; Ti -0.40 -2.57 1.37; Ti -1.07 -2.07 -1.82; N 0.58 -1.18 -2.68; N -2.47 1.84 -0.21; N -1.96 0.98 2.25; N 0.42 -1.33 2.84; N 0.45 1.96 -2.55; Ti -2.51 0.81 -2.11; Ti -0.45 0.33 3.34; N 1.62 -3.04 0.80; N -2.36 -1.97 1.87"}, "host_atoms_displaced_over_1_Å_at_the_start": {}, "rise_in_the_cell's_pressure_on_insertion_GPa": 0.4, "estimated_change_at_a_relaxed_volume_eV": {"solution_energy": -0.01, "barrier": -0.01}, "at_the_top": {"neighbours": {"N": {"count": 4, "shortest_Å": 2.12, "mean_Å": 2.34}, "Si": {"count": 1, "shortest_Å": 2.74, "mean_Å": 2.74}, "Ti": {"count": 7, "shortest_Å": 2.64, "mean_Å": 2.98}}, "charge_e": 0.38, "volume_Å³": 16.8, "moment_μB": 0.0}, "moving_most_across_the_top": "the guest", "at_the_end": {"neighbours": {"N": {"count": 4, "shortest_Å": 2.14, "mean_Å": 2.34}, "Si": {"count": 1, "shortest_Å": 2.8, "mean_Å": 2.8}, "Ti": {"count": 6, "shortest_Å": 2.67, "mean_Å": 2.89}}, "charge_e": 0.44, "volume_Å³": 15.8, "moment_μB": 0.0}, "jump_Å": 2.59, "neighbours_left_behind": 7, "other_atoms_that_moved_over_1_Å": ["Ti 1.6"], "band": [[0.0, 0.0], [0.1, 0.71], [0.1, 0.38], [0.1, 0.29], [0.3, 0.19], [1.1, 0.61], [2.0, 1.15], [2.6, 1.06]], "other_bands'_tops_eV": ["1.72 (unfinished)", "2.42 (unfinished)", "3.05 (unfinished)", "3.84 (unfinished)"], "moved_with_spin": false, "rise_in_the_cell's_pressure_from_start_to_top_GPa": 0.27}}], "run_times": ["a search for paths on the learned potential PET-MAD-S 1.6 (121 atoms): 4,496 s on 16 vCPUs (AMD EPYC).", "r²SCAN relaxations and elastic bands in our DFT code, for a guest in a void, 12 runs (121 atoms): 19 to 59 s each on one H200.", "searches for saddles and their ends with a learned potential, and not DFT, 8 runs (121 atoms): 17 to 120 s each on one shared H100.", "r²SCAN relaxations and elastic bands in our DFT code, for a guest in a void, 6 runs (120 to 121 atoms): 20 to 79 s each on one H100.", "a search for paths on the learned potential PET-MAD-S 1.6, 3 runs (121 atoms): 1,269 to 2,368 s each on 4 vCPUs (AMD EPYC).", "searches for lower electronic states, and single points in r²SCAN, PBEsol and RPBE, in our DFT code, 7 runs (120 to 121 atoms): 36 to 173 s each on one H100.", "searches for lower electronic states, and single points in r²SCAN, PBEsol and RPBE, in our DFT code, 3 runs (120 to 121 atoms): 636 to 1,542 s each on 16 vCPUs (AMD EPYC, Intel Xeon).", "r²SCAN relaxations and elastic bands in our DFT code, for a guest in a void (121 atoms): 1,493 s on 16 vCPUs (Intel Xeon).", "r²SCAN relaxation of an element's crystal in our DFT code (1 atoms): 8 s on 8 vCPUs (AMD EPYC).", "PBEsol relaxation of an element's crystal in our DFT code (1 atoms): 6 s on 8 vCPUs (AMD EPYC).", "RPBE relaxation of an element's crystal in our DFT code (1 atoms): 7 s on 8 vCPUs (AMD EPYC).", "searches for lower electronic states, and single points in r²SCAN, PBEsol and RPBE, in our DFT code, 2 runs (120 atoms): 40 to 43 s each on one H200."]}